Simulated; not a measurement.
{"formula": "Sr2RuO4", "space_group": "I4/mmm", "property": "relaxed structure and ground state", "method": {"name": "rev-vdW-DF2", "program": "VASP 6.6.1", "in_general": "The crystal is relaxed with density functional theory in VASP, a plane-wave PAW code, using rev-vdW-DF2, a nonlocal van der Waals functional, with spin. DFT starts from a learned potential's guess (PET-MAD or PET-OMat) where that lies near the starting structure, and from the starting structure too where the guess goes far. A few collinear magnetic orders are tried wherever a moment survives, and the relaxation keeps the starting symmetry unless such an order lowers it. All this is at 0 K, for perfectly ordered crystals, without zero-point energy, spin–orbit coupling or a Hubbard U. VASP gives the energies, forces and stresses, and our own optimiser moves the atoms and the cell, with the stress corrected for the finite cutoff."}, "caution": "Some of these results are doubtful; see the notes after them.", "values": {"volume_Å3_per_atom": 13.56, "density_g_per_cm3": 5.95, "formation_energy_eV_per_atom": -2.3, "band_gap_eV": 0.0, "magnetic_order": "none"}, "structure": {"cell": {"a": 3.854, "c": 12.781}, "sites": [["Sr", "4e", 0, 0, 0.3527], ["Ru", "2a", 0, 0, 0], ["O", "4c", 0, 0.5, 0], ["O", "4e", 0, 0, 0.1628]], "relaxed_in": "rev-vdW-DF2", "starting_structure": "a measured one from the Crystallography Open Database", "before_relaxation": {"space_group": "I4/mmm", "cell": {"a": 3.871, "c": 12.702}, "sites": [["Sr", "4e", 0, 0, 0.3538], ["Ru", "2a", 0, 0, 0], ["O", "4c", 0, 0.5, 0], ["O", "4e", 0, 0, 0.163]]}}, "measured": ["Measured at an unlisted temperature: a = 3.871 Å and c = 12.702 Å (Miwa et al., Journal of the European Ceramic Society, 2007; COD 1542588). The relaxed volume is 0.3% smaller. In the measured cell, the relaxed fractional coordinates put every atom within 0.02 Å of its measured place."], "notes_on_the_results": {"notes": ["Relaxed Sr₂RuO₄: space group I4/mmm, 7 atoms in the primitive cell, 13.56 Å³ per atom, 5.95 g/cm³", "Neighbours: Sr has 9 O (1 at 2.43, 4 at 2.69 and 4 at 2.73 Å). Ru has 6 O (4 at 1.93 and 2 at 2.08 Å) [RuO₆ octahedron]. O1 has 2 Ru at 1.93 Å (180° apart) and 4 Sr at 2.69 Å. O2 has 1 Ru at 2.08 Å and 5 Sr (1 at 2.43 and 4 at 2.73 Å). The shortest Sr–Ru distance is 3.31 Å, Sr–Sr 3.77 Å and Ru–Ru 3.85 Å.", "Formation energy: −2.300 eV per atom, from fcc Sr (space group Fm-3m), hcp Ru (space group P6_3/mmc) and O₂ molecules.", "Magnetism: undecided, since the lowest states are too close to rank with confidence. One has a net moment of 0.3 μB per formula unit, and the results here are for another, which has no moments.", "No state is clearly lower than this one, of those found from six collinear starts. On the structure relaxed from parallel spins, rougher runs with fewer k-points give the states these energies in meV per Ru, by the share of Ru–Ru pairs that are opposed: parallel, 0; no moments, +0.9; 1/4 at 3.85 Å and 1/4 at 6.95 Å (0.3 μB on Ru), +13.0; none at 3.85 Å and all at 6.95 Å (0.3 μB on Ru), +14.7. With the full k-points, and relaxed only where that promised a gain, this state lies 0.3 meV per Ru below parallel spins. This order promised next to none, so its structure is the one to which the parallel start relaxed. The list leaves out further states, from +28 up.", "Band gap (rev-vdW-DF2): none, so it is a metal. The density of states at the Fermi level, averaged over about 0.1 eV, is 0.51 per eV per atom."]}, "run_times": {"this_calculation": ["VASP, rev-vdW-DF2 single point, 12 runs: from 23 s (7 atoms, 75 k-points, spin-polarised, light settings) to 7.7 min (14 atoms, 100 k-points, spin-polarised, light settings) on 16 vCPUs, summing to 21 min.", "VASP, rev-vdW-DF2 single point (28 atoms, 128 k-points, spin-polarised, light settings): 11 min on 32 vCPUs (AMD EPYC).", "The learned potential PET-OMat, finite-difference Hessian to precondition DFT's relaxation, 6 runs: from 9 s to 11 s (both of those: 28 atoms) on 4 vCPUs (AMD EPYC), summing to 62 s.", "VASP, rev-vdW-DF2 relaxation, 2 runs (7 atoms, 243 k-points, spin-polarised, 4 steps): 3.5 to 7.1 min each on 16 vCPUs.", "VASP, rev-vdW-DF2 relaxation, 4 runs (28 atoms, spin-polarised, 3 steps): from 18 min (60 k-points) to 54 min (144 k-points) on 32 vCPUs (AMD EPYC), summing to 2.2 h.", "VASP, rev-vdW-DF2 single point with band energies (7 atoms, 512 k-points, bands at 127 k-points): 60 s on 16 vCPUs (AMD EPYC).", "Together these used 86 vCPU-hours."]}}